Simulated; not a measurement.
{"formula": "Al2Ge2O7", "space_group": "C2/c", "property": "Seebeck coefficient against doping and temperature", "of": {"carriers": "electrons"}, "method": {"name": "Boltzmann equation at a constant relaxation time, on HSE06's bands with spin–orbit coupling, as our own script fitted them to its levels and r²SCAN's", "program": "The DFT code and BoltzTraP2 26.3.1", "known_error": "In our only tests with gaps over 1 eV in r²SCAN, on three oxides and TiCoSb, whose gaps reach 2.2 eV, it fell short of all 14 measured coefficients, typically by a third. Our checks add no k-points between the lines that a note describes, so a value can occasionally be off by several times what they show, above all where many bands cross near an edge, as in a supercell."}, "notes": ["Each mass is that of one parabolic band with as many electrons and the same conductivity or Seebeck coefficient.", "The values without an axis are for grains of all orientations side by side. In so low a symmetry the axes are the conductivity's principal ones, which are found anew at each doping and temperature.", "While one sign of carrier conducts, the coefficient depends on how the relaxation time changes with energy, and not on its length. The second set of values has scattering in proportion to the density of states, which in doped crystals missed measurements by more, nearly always falling short, and sometimes had the wrong sign.", "The highest power factor is sought among the dopings of 10¹⁷ to 10²¹ per cm³ that give the coefficient the carriers' own sign, and leave the Fermi level within 0.5 eV of the gap.", "Doping only moves the Fermi level in the static crystal's bands, which is crude at 10²¹ per cm³. Phonon drag and polarons are left out, and whether the crystal can be so doped or so heated isn't calculated.", "The remaining notes are on the crystal's structure and ground state.", "The gap in r²SCAN is typically 20 to 30% too narrow, by our tests."], "caution": "Some of these results are doubtful; see the notes after them.", "values": {"net_doping_per_cm3": [1e+18, 1e+19, 1e+20, 1e+21], "seebeck_coefficient_microvolt_per_K": {"300 K": [-376, -188, -56, null], "600 K": [-466, -271, -105, null], "900 K": [-519, -323, -144, null]}, "seebeck_coefficient_with_scattering_by_density_of_states_microvolt_per_K": {"300 K": [-332, -148, -35, null], "600 K": [-419, -226, -71, null], "900 K": [-470, -275, -102, null]}, "seebeck_coefficient_by_axis_microvolt_per_K": {"best conducting": {"300 K": [-376, -188, -56, null], "600 K": [-466, -271, -105, null], "900 K": [-519, -323, -144, null]}, "second": {"300 K": [-376, -188, -56, null], "600 K": [-466, -272, -105, null], "900 K": [-520, -324, -145, null]}, "third": {"300 K": [-376, -188, -56, null], "600 K": [-466, -271, -105, null], "900 K": [-519, -323, -144, null]}}, "conductivity_over_relaxation_time_1e18_per_ohm_m_s": {"300 K": [0.069, 0.69, 6.5, null], "600 K": [0.067, 0.67, 6.4, null], "900 K": [0.065, 0.65, 6.3, null]}, "conductivity_over_relaxation_time_by_axis_1e18_per_ohm_m_s": {"best conducting": {"300 K": [0.073, 0.73, 6.9, null], "600 K": [0.071, 0.71, 6.8, null], "900 K": [0.069, 0.69, 6.6, null]}, "second": {"300 K": [0.068, 0.68, 6.4, null], "600 K": [0.066, 0.66, 6.3, null], "900 K": [0.064, 0.64, 6.2, null]}, "third": {"300 K": [0.067, 0.66, 6.3, null], "600 K": [0.065, 0.64, 6.2, null], "900 K": [0.063, 0.63, 6.0, null]}}, "fermi_level_above_the_conduction_band_bottom_eV": {"300 K": [-0.05, 0.03, 0.19, null], "600 K": [-0.15, -0.02, 0.17, null], "900 K": [-0.27, -0.09, 0.15, null]}, "conductivity_mass_in_electron_masses": {"300 K": [0.41, 0.41, 0.43, null], "600 K": [0.42, 0.42, 0.44, null], "900 K": [0.43, 0.43, 0.45, null]}, "seebeck_mass_in_electron_masses": {"300 K": [0.4, 0.4, 0.41, null], "600 K": [0.4, 0.4, 0.41, null], "900 K": [0.41, 0.41, 0.41, null]}, "highest_power_factor_over_relaxation_time_1e10_W_per_m_K2_s": {"300 K": 2.6, "600 K": 7.3, "900 K": 13}, "doping_at_that_power_factor_per_cm3": {"300 K": 2e+19, "600 K": 6e+19, "900 K": 1e+20}, "seebeck_coefficient_at_that_power_factor_microvolt_per_K": {"300 K": -131, "600 K": -133, "900 K": -134}, "gap_of_these_bands_eV": 5.62}, "structure": {"cell": {"a": 7.159, "b": 7.741, "c": 9.715, "beta": 110.49}, "sites": [["Al", "8f", 0.1707, 0.0769, 0.4788], ["Ge", "8f", 0.2407, 0.2517, 0.7946], ["O", "4e", 0, 0.6659, 0.25], ["O", "8f", 0.1008, 0.0831, 0.1026], ["O", "8f", 0.2111, 0.2723, 0.3714], ["O", "8f", 0.2133, 0.4313, 0.1014]], "relaxed_in": "r²SCAN", "starting_structure": "a measured one from the Crystallography Open Database"}, "ground_state": {"method": "r²SCAN", "program": "dft", "energy_above_hull_meV_per_atom": 28, "magnetic_order": "none"}, "notes_on_the_results": {"notes": ["The bands are r²SCAN's, corrected by a fit to HSE06's own levels at 38 k-points. Near the edges the fit misses a point that is left out of it by about 3 meV, on average.", "The bands have a gap of 5.62 eV, against a gap of 4.44 eV in r²SCAN with spin–orbit coupling.", "Within 0.3 eV of their bottom, the conduction bands have minima at Γ (one valley).", "The sums count the calculated bands' states within 1.2 eV of the band edges, with BoltzTraP2's limit on the Fermi function's argument (fd._FD_XMAX) set to 60. For the second set, our script finds the mean squared velocity at each energy in bins of 0.005 meV, on up to eight randomly shifted k-meshes.", "BoltzTraP2 interpolated the bands from 700 k-points that symmetry leaves distinct, and misses further points near the edges by about 1 meV. The crystal's lattice planes lie up to 9.1 Å apart, so each k-point near a band edge was put on a line of 16 across the zone, at right angles to those planes. As a check, the sums were repeated with lines of half as many, and with a Fourier series that is smoother from one line to the next, each time with other random shifts. That changes the given tables of Seebeck coefficients and conductivities by 2% or less, with a coefficient's size taken as at least 86 μV/K and at most 500.", "A null Seebeck coefficient at one doping is where the Fermi level would lie over 0.5 eV beyond the gap, which wasn't calculated."]}, "run_times": {"this_property": ["r²SCAN+SOC single point with band energies, 10 runs (22 atoms, 45 k-points): from 41 s (bands at 8 k-points) to 5.9 min (bands at 96 k-points) on 16 vCPUs, summing to 32 min.", "Gaussian-process model of a hybrid's correction to the bands, 3 runs: 1 to 2 s each on 4 vCPUs (AMD EPYC), summing to 5 s.", "HSE06+SOC single point with band energies, 3 runs (22 atoms, 18 k-points, light settings): from 10 min (bands at 9 k-points) to 13 min (bands at 12 k-points) on 16 vCPUs (AMD EPYC), summing to 35 min.", "BoltzTraP2, band interpolation and Boltzmann transport, 3 runs (22 atoms, 13 bands): from 24 s (354 irreducible k-points) to 35 s (700 irreducible k-points) on 4 vCPUs (AMD EPYC), summing to 94 s.", "BoltzTraP2, band interpolation and search for valleys (22 atoms, 13 bands, 130 irreducible k-points): 6 s on 4 vCPUs (AMD EPYC).", "Together these used 18 vCPU-hours."]}}